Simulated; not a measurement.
{"formula": "Sr2Zn3As2O2", "space_group": "I4/mmm", "property": "quasiparticle band gap", "method": {"name": "G₀W₀ from r²SCAN, without phonons or spin–orbit coupling, but for the values that name the coupling", "program": "dft", "known_error": "In our tests on 25 oxides such as SnO₂, CaO and LaAlO₃, G₀W₀ from r²SCAN missed 12 measured band gaps by 0.4 eV on average, either way, and lay 0.3 above 13 edges of absorption."}, "notes": ["For the gap with spin–orbit coupling, each band edge is moved as the coupling moves it in r²SCAN.", "The DFT code gives the quasiparticle levels, and our own scripts extrapolate them in plane waves and k-points and interpolate them onto a denser mesh of k-points.", "Coordinates of k are in the reciprocal axes of the conventional cell."], "values": {"band_gap_eV": 1.71, "gap_type": "indirect, but nearly direct", "valence_top_at": "Γ", "conduction_bottom_at": "zone-boundary point k = (0, 0, 1)", "least_direct_gap_eV": 1.77, "least_direct_gap_at": "zone-boundary point k = (0, 0, 1)", "numerical_error_eV": 0.07, "quasiparticle_weight_at_valence_top": 0.78, "quasiparticle_weight_at_conduction_bottom": 0.8, "gap_between_the_same_states_in_r²SCAN_eV": 1.07, "gap_between_the_same_states_with_bare_exchange_eV": 6.5, "band_gap_with_spin_orbit_eV": 1.62, "least_direct_gap_with_spin_orbit_eV": 1.68}, "structure": {"cell": {"a": 4.081, "c": 18.977}, "sites": [["Sr", "4e", 0, 0, 0.4153], ["Zn", "2a", 0, 0, 0], ["Zn", "4d", 0, 0.5, 0.25], ["As", "4e", 0, 0, 0.1693], ["O", "4c", 0, 0.5, 0]], "relaxed_in": "r²SCAN", "starting_structure": "a calculated one from the Materials Project"}, "ground_state": {"method": "r²SCAN", "program": "dft", "energy_above_hull_meV_per_atom": 0, "band_gap_eV": 1.07, "magnetic_order": "none"}, "notes_on_the_results": {"notes": ["On 147 k-points, with the screening and the empty bands cut off at 100 eV, G₀W₀'s gap is an unconverged 1.63 eV. Extrapolating the mesh, from 72 and 147 points, changes that by +0.01 eV. Extrapolating the basis, by runs with harder PAW files and cutoffs of up to 260 eV on a coarser mesh, and by a remainder that is fitted to higher cutoffs in small cells, changes it by +0.07 eV. The numerical error is about ±0.07 eV, mostly from the basis."]}, "run_times": {"this_property": ["G₀W₀@r²SCAN quasiparticle energies with their ground state, 3 runs (9 atoms): from 11 s (72 k-points, 408 bands, 100 eV screening cutoff) to 51 s (16 k-points, 1,566 bands, 260 eV screening cutoff) on 16 vCPUs (AMD EPYC), summing to 81 s.", "G₀W₀@r²SCAN quasiparticle energies with their ground state, 3 runs (9 atoms, 16 k-points): from 13 s (408 bands, 100 eV screening cutoff) to 39 s (822 bands, 165 eV screening cutoff) on 4 vCPUs (AMD EPYC), summing to 77 s.", "r²SCAN single point with band energies (9 atoms, 64 k-points, bands at 28 k-points): 7 s on 4 vCPUs (AMD EPYC).", "r²SCAN+SOC single point with band energies (9 atoms, 64 k-points, with a search for the band edges over many further k-points): 19 s on 16 vCPUs (AMD EPYC).", "Together these used 32 vCPU-minutes."]}}